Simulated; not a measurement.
{"compound": "Os(C7H8)(C6H8)", "formula": "C13H16Os", "g_per_mol": 362.5, "ligands_with_charges_guessed_from_their_bond_lengths": {"C7H8": "Cc1ccccc1, bound by 6 C in the start", "C6H8": "C1=CCCC=C1, bound by 4 C in the start"}, "crystal": "This packing is hypothetical. The start is the measured structure of Ru(C7H8)(C6H8) (at 100 K, Jipa et al., 2011, doi:10.1039/c0jm02652b; COD 7205560), with its Ru replaced by Os. A real crystal of the compound, if there is one, may pack or join in another way, which would probably make it less volatile. As it's used here, it's in P-1 and is made of molecules, with 2 C13H16Os in a primitive cell.", "method": "Plane-wave PAW DFT in VASP 6.6.1, at 520 eV, without spin–orbit coupling. rev-vdW-DF2 relaxed the crystal, with its cell and in its starting symmetry unless a mode at Γ proved clearly unstable, and the free molecule. r²SCAN-D4, r²SCAN+rVV10 and, in all but the dearest crystals, PBE0-D4 are single points on those structures. The compound is taken to stay this crystal and to evaporate whole: melting, other crystal forms, the loss of a ligand and decomposition weren't calculated, so a value doesn't show that it can be sublimed. Each molecule is in a cube that keeps it over 9 Å from its images, with a dipole correction. The crystal's k-mesh is 2×2×2 for its energies, in a primitive cell of 7.6×8.3×8.5 Å. PBE0's exact exchange is cut off at 7 Å in both phases. No larger or smaller molecule was tried in the vapour. Every method shares rev-vdW-DF2's harmonic vibrations. The crystal has no thermal expansion or disorder, which overstates the entropy of sublimation and the pressure. The gas is ideal, with one conformer and any mirror image. Above its melting point the real pressure is the liquid's, which is lower. The vibrations come from finite differences, of 0.015 Å in the gas and 0.015 Å in the crystal, in a cell of 180 atoms at one k-point, with Phonopy and no dipole–dipole correction. Imaginary modes count as real, and none as under 8 cm⁻¹. By our own approximation, each group that can turn has a weak further spring, so that its entropy tends to a free rotor's and doesn't grow without limit.", "known_errors": ["In a check against measurements, rev-vdW-DF2 met our marks for enthalpies and temperatures, but missed our mark for changes between like compounds. They're mostly halides, carbonyls, cyclopentadienyls and β-diketonates, with no amide or alkoxide. Some vibrations, single points and gases' shapes were redone after its first scores.", "On 69 measured crystals the enthalpy's mean error was 13% in rev-vdW-DF2, 13% in r²SCAN-D4, 19% in r²SCAN+rVV10 and 11% in PBE0-D4, with biases of +8%, +3%, +17% and +3%. Part of that is the measurements', as two of one compound differ by 13% on average, in the 39 that have several. In rev-vdW-DF2 the change between 92 like pairs was off by 14 kJ/mol (81% of its mean size), with the right sign in 40 of the 53 changes of 10 kJ/mol or more.", "On 29, the kelvins at which a measured pressure is reached were off by 8%, 12%, 8% and 12%, in that order of methods, and the pressures by a mean 1.0, 1.6, 1.0 and 1.7 powers of ten. For the 16 metal-organics, hypothetical packings included, log10 of the calculated pressure over the measured one averaged +1.2, +1.9, +0.1 and +2.4, and 9 M(acac)3's entropies of sublimation were 12 to 20% too high, which r²SCAN+rVV10's high enthalpies offset.", "Hypothetical packings were off by 24% in 25 enthalpies and 15% in 6 temperatures, in rev-vdW-DF2. The worst temperature, ZrBr4's, was off by -44%.", "A second DFT program, our DFT code, repeated 44 early crystals' static energies on the same structures. It differed by a mean 1.5% in r²SCAN+rVV10, but was always lower in rev-vdW-DF2: by 4 to 7% for compounds with carbon, and by up to 18% for halides.", "In small crystals, 680 eV (six tested) or finer grids (five) moved the static energies by 0.6% at most. Another 3 Å on the least vacuum and the mesh's least repeat (eleven) moved them by up to 0.3%, or 2% in SbI3. A larger cell for the vibrations moved six crystals' entropies by up to 1.6%, and their lowest optical modes by up to 7%, but in 39 whose first cell had forces of over 0.04 eV/Å it moved the entropy by up to 6%, and in 17 of those a low mode by 10 to 58%. ", "For a random 30 early molecules of over 35 atoms, a longer search of the gas's shapes, from another seed, gained at most 0.6 kJ/mol (0.3% of the static energy). "], "spin": {"net_unpaired_electrons": "0", "about": "No other spin of the crystal's own molecule was calculated."}, "sublimation": [{"change": "Os(C7H8)(C6H8), crystal → Os(C7H8)(C6H8), gas", "static_energy_kJ_per_mol": {"rev-vdW-DF2": 104.2, "r²SCAN-D4": 95.2, "r²SCAN+rVV10": 110.7, "PBE0-D4": 94.0, "range": "16.7 kJ/mol, 17% of their mean size"}, "enthalpy_at_298_K_kJ_per_mol": {"rev-vdW-DF2": 98.5, "r²SCAN-D4": 89.6, "r²SCAN+rVV10": 105.0, "PBE0-D4": 88.4, "range": "16.6 kJ/mol, 17% of their mean size"}, "entropy_at_298_K_and_1_bar_J_per_mol_K": 218, "zero_point_change_kJ_per_mol": -4.0}], "vapour_pressure_over_the_crystal": {"°C": [25, 50, 100, 150], "log10_Pa": {"r²SCAN-D4": [0.7, 1.9, 3.8, 5.3], "r²SCAN+rVV10": [-2.0, -0.6, 1.7, 3.4], "PBE0-D4": [2.1, 4.0, 5.4]}, "K_at_which_it_is_133_Pa_(1_Torr)": {"rev-vdW-DF2": 361, "r²SCAN-D4": 328, "r²SCAN+rVV10": 386, "PBE0-D4": 324, "range": "62 K, 18% of their mean size"}}, "parts_of_the_first_static_energy_kJ_per_mol": {"parting_the_rigid_molecules_in_rev-vdW-DF2": 106.5, "their_relaxing_in_the_gas_in_rev-vdW-DF2": -2.4, "the_D4_term_of_r²SCAN-D4": 63.3, "the_D4_term_of_PBE0-D4": 106.4}, "in_rev-vdW-DF2": {"mean_bonds_Å": {"relaxed_crystal": {"Os–C": 2.212}, "gas": {"Os–C": 2.207}}, "crystal": {"density_g_per_cm3": 2.37, "short_contacts_between_molecules_Å": {"H···H": 2.11, "C···H": 2.71, "C···C": 3.45}, "lowest_optical_modes_at_Γ_cm-1": "28 41 45 50 60 64 76 80 82 90 110 126", "space_group": "P-1", "hall_symbol": "-P 1", "cell_Å_and_degrees": [7.633, 8.289, 8.507, 90.44, 109.143, 92.292], "fractional_sites": "Os 0.2293 0.7408 0.2647; C 0.2172 0.3352 0.2933; C 0.3888 0.7396 0.9683; C 0.2653 0.8857 0.9405; C 0.4358 0.6859 0.1481; C 0.2439 0.9401 0.1044; C 0.5102 0.8069 0.2800; C 0.4042 0.9490 0.2547; C 0.0134 0.8015 0.3795; C 0.1693 0.7370 0.5032; C 0.9248 0.7119 0.2291; C 0.2279 0.5798 0.4795; C 0.9900 0.5599 0.2008; C 0.1453 0.4937 0.3260; H 0.1475 0.2339 0.3367; H 0.3674 0.3304 0.3589; H 0.1907 0.3155 0.1593; H 0.3189 0.6383 0.8830; H 0.5182 0.7702 0.9401; H 0.3240 0.9862 0.8853; H 0.1259 0.8543 0.8515; H 0.4974 0.5672 0.1717; H 0.1441 0.0347 0.0921; H 0.6287 0.7913 0.3925; H 0.4362 0.0468 0.3483; H 0.9678 0.9220 0.3950; H 0.2418 0.8067 0.6171; H 0.8119 0.7644 0.1310; H 0.3469 0.5303 0.5741; H 0.9242 0.4934 0.0835"}, "gas": {"Os(C7H8)(C6H8)": {"search": "The learned potential OrbMol-v2 relaxed 24 shaken starts, with any groups turned, and no other isomer tried. DFT relaxed the shape that it has in the crystal's start, and the potential's lowest. They ended within 0.3 kJ/mol. One ring was then turned halfway to its next atom and it was relaxed again, which gained under 0.3 kJ/mol, if anything.", "ligand_atoms_at_bonding_distance": "Os has 10 C", "dipole_D": 1.73, "symmetry_within_0.3_Å": {"symmetry_number": 1, "is_chiral": true}, "lowest_modes_cm-1": "30 91 104 127 151 193 237 302 322 354 375 386", "structure_Å": "Os -0.127 -0.033 0.145; C 0.059 1.921 -2.615; C 1.962 -1.919 -1.159; C 2.381 -1.852 0.320; C 0.499 -1.515 -1.300; C 1.199 -1.406 1.173; C -0.485 -2.089 -0.403; C -0.094 -2.028 0.973; C -1.038 1.452 1.597; C -1.969 1.118 0.565; C 0.268 1.868 1.236; C -1.636 1.350 -0.807; C 0.639 2.027 -0.138; C -0.324 1.769 -1.169; H -0.106 2.959 -2.948; H -0.539 1.259 -3.256; H 1.122 1.681 -2.766; H 2.580 -1.241 -1.771; H 2.115 -2.936 -1.570; H 2.752 -2.834 0.672; H 3.210 -1.139 0.458; H 0.166 -1.371 -2.336; H 1.454 -1.170 2.214; H -1.472 -2.447 -0.710; H -0.766 -2.332 1.780; H -1.292 1.287 2.645; H -2.957 0.731 0.825; H 1.021 2.016 2.012; H -2.354 1.102 -1.591; H 1.654 2.325 -0.403"}}}, "run_times": ["r²SCAN single point on a molecule, to choose its spin, in VASP (30 atoms): 51 s on 16 vCPUs (Intel Xeon).", "rev-vdW-DF2 relaxation of a crystal and its cell in VASP (60 atoms): 1,000 s on 16 vCPUs (AMD EPYC).", "rev-vdW-DF2 force constants of a crystal by finite differences in VASP, 3 runs (180 atoms): 3,469 to 4,228 s each on 16 vCPUs (AMD EPYC).", "phonons and free energies from the force constants, in Phonopy (60 atoms): 3 s on 4 vCPUs (Intel Xeon).", "single points on a crystal, up to r²SCAN+rVV10, in VASP (60 atoms): 151 s on 16 vCPUs (Intel Xeon).", "single points on a crystal, up to PBE0, in VASP (60 atoms): 1,226 s on 16 vCPUs (AMD EPYC).", "rev-vdW-DF2 single point on a molecule in its crystal's shape, in VASP (30 atoms): 77 s on 16 vCPUs (AMD EPYC).", "a search of a molecule's shapes, with the learned potential OrbMol-v2 (30 atoms): 92 s on 8 vCPUs (AMD EPYC).", "rev-vdW-DF2 relaxation of a molecule in VASP, 3 runs (30 atoms): 1,079 to 1,122 s each on 16 vCPUs (AMD EPYC).", "rev-vdW-DF2 force constants of a molecule by finite differences in VASP, 4 runs (30 atoms): 1,467 to 1,953 s each on 16 vCPUs (AMD EPYC).", "single points on a molecule, up to r²SCAN+rVV10, in VASP (30 atoms): 158 s on 16 vCPUs (AMD EPYC).", "single points on a molecule, up to PBE0, in VASP (30 atoms): 134 s on 16 vCPUs (AMD EPYC)."]}